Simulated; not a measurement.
{"formula": "BaLaO2Cl", "space_group": "P4mm", "property": "effective masses", "method": {"name": "r²SCAN+rVV10 without spin–orbit coupling or phonons, as the bare bands' conductivity masses, averaged over each edge's carriers at 300 K", "program": "The DFT code and BoltzTraP2 26.3.1", "known_error": "We have no test on bands as narrow as its holes', whose masses depend strongly on the functional, and whose real carriers often hop as small polarons, while in our tests the electrons' masses of 12 semiconductors were 8% off HSE06's."}, "notes": ["A carrier's mass is the harmonic mean over directions.", "The distance to the next band is the least at one k-point, among the states within 0.1 eV of the edge.", "Values are capped at 50 mₑ. A heavier mass is only rough, and the interpolation's noise can make it far too light.", "The remaining notes are on the crystal's structure and ground state.", "The gap in r²SCAN+rVV10 is typically 20 to 30% too narrow, by our tests."], "structure": {"cell": {"a": 4.349, "c": 6.679}, "sites": [["Ba", "1a", 0, 0, 0], ["La", "1b", 0.5, 0.5, 0.3365], ["O", "2c", 0.5, 0, 0.2152], ["Cl", "1b", 0.5, 0.5, 0.7805]], "relaxed_in": "r²SCAN+rVV10", "starting_structure": "a calculated one from the Alexandria database"}, "values": {"electron_mass_mₑ": 0.59, "electron_masses_by_direction_mₑ": {"in the ab plane": 0.57, "along c": 0.64}, "electron_density_of_states_mass_mₑ": 0.57, "effective_density_of_conduction_states_at_300_K_per_cm3": 1.1e+19, "conduction_bottom_at": "Γ", "distance_to_the_next_conduction_band_eV": 1.74, "hole_mass_mₑ": 4.7, "hole_masses_by_direction_mₑ": {"in the ab plane": 3.2, "along c": "over 50"}, "hole_density_of_states_mass_mₑ": 11, "effective_density_of_valence_states_at_300_K_per_cm3": 8.8e+20, "valence_top_at": "A", "distance_to_the_next_valence_band_eV": 0.01}, "ground_state": {"method": "r²SCAN+rVV10", "program": "dft", "energy_above_hull_meV_per_atom": 81, "magnetic_order": "none"}, "notes_on_the_results": {"notes": ["Holes, whose edge lies at A: 3.17 mₑ in the ab plane and 88 along c, with a harmonic mean of 4.67. Their density-of-states mass, with all bands and valleys, is 10.7 mₑ. At the edge's own wavevector, the next band lies 0.32 eV lower. Among the states within 0.1 eV of the edge, that vertical distance falls to about 0.01 eV."]}, "run_times": {"this_property": ["r²SCAN+rVV10 single point with band energies, 3 runs (5 atoms, 72 k-points): from 8 s (bands at 1 k-point) to 13 s (bands at 50 k-points) on 4 vCPUs (Intel Xeon), summing to 32 s.", "r²SCAN+rVV10 single point with band energies, 4 runs (5 atoms, 72 k-points): from 7 s (bands at 263 k-points) to 11 s (bands at 320 k-points) on 16 vCPUs (Intel Xeon), summing to 35 s.", "BoltzTraP2, band interpolation and Boltzmann transport (5 atoms, 4 bands, 587 irreducible k-points): 23 s on 4 vCPUs (AMD EPYC).", "Together these used 13 vCPU-minutes."]}}